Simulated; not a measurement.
{"formula": "Mg4TaRh5", "space_group": "P4/mmm", "property": "orbital make-up of the electronic states", "method": {"name": "r²SCAN, with Löwdin's projections of the states", "program": "our DFT code", "known_error": "In our tests on 61 crystals, our DFT code and VASP agreed within 0.05 eV on a centre and 1 point on a share nine times in ten, but another choice of orbitals often changes a share by 10 to 60% of itself, and typically moves a centre by 0.1 eV, or by 0.3 for an early metal's d and 0.7 for a metal's p."}, "notes": ["Our DFT code projects the states on free atoms' orbitals, made orthogonal by Löwdin's method, and our own script averages over energy, so counts and shares are approximate.", "A shell's centre is the mean energy of the middle 80% of its filled states, over all its element's atoms, and its marks are the means around their 10% and 90% points. Its count includes its share of the bonds, so a formally empty shell has one too.", "Energies are from the Fermi level, and states are counted down to −12 eV, or −17 for Ta 5d. A shell may have gaps between its marks, so its centre is a mean and needn't be a level. Weight in a distant band can pull a mark far out, and the centre too.", "Densities of states are of both spins, and are converged to about 5%, except beside narrow peaks and in dips. Those at the Fermi level are averaged over about 0.1 eV, so beside a steep edge they take in its tail.", "The rest of the states lies in shells that aren't named, such as most elements' outer s, or in no orbital, as between the atoms. Most metals' empty p shells aren't projected on, so their neighbours' counts and shares take in part of that weight.", "These states are calculated without spin–orbit coupling, which would split Ta 5d."], "structure": {"cell": {"a": 3.138, "c": 15.37}, "sites": [["Mg", "2g", 0, 0, 0.2081], ["Mg", "2g", 0, 0, 0.4016], ["Ta", "1a", 0, 0, 0], ["Rh", "1d", 0.5, 0.5, 0.5], ["Rh", "2h", 0.5, 0.5, 0.0957], ["Rh", "2h", 0.5, 0.5, 0.3009]], "relaxed_in": "r²SCAN", "starting_structure": "a calculated one from the Open Quantum Materials Database"}, "values": {"filled_shells": {"Ta 5d": {"electrons_per_atom": 3.8, "centre_eV": -3.91, "lower_mark_eV": -5.6, "upper_mark_eV": -1.1}, "Rh 4d": {"electrons_per_atom": 8.7, "centre_eV": -2.34, "lower_mark_eV": -4.4, "upper_mark_eV": -0.7}}, "states_at_the_fermi_level_per_eV_per_atom": 0.38, "mean_states_per_eV_per_atom_in_ranges_from_the_fermi_level": {"−1.5 to 0 eV": 1.06, "−0.3 to 0 eV": 0.42, "0 to 0.3 eV": 0.4, "0 to 1.5 eV": 0.49}, "shares_at_the_fermi_level_percent": {"Rh 4d": 57, "Ta 5d": 13, "the rest": 31}, "states_at_the_fermi_level_per_eV_per_atom_of_its_element": {"Ta 5d": 0.48, "Rh 4d": 0.43}}, "ground_state": {"method": "r²SCAN", "program": "our DFT code", "energy_above_hull_meV_per_atom": 81, "magnetic_order": "none"}, "notes_on_the_results": {"notes": ["Within 1.5 eV of the Fermi level the density of states, per eV and atom and averaged over about 0.1 eV, is highest (1.56) at −0.95 eV. It stays above half of that from −1.58 to −0.38 eV, which reaches beyond those 1.5 eV. Within 1.5 eV of the Fermi level it is lowest (0.38) at the Fermi level."]}, "run_times": {"this_property": ["Our DFT code, r²SCAN single point with density of states (10 atoms, 363 k-points, 2,205-point k-mesh for the density of states): 24 s on 16 vCPUs (Intel Xeon)."]}}